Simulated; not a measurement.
{"formula": "TaCo", "space_group": "Pnma", "property": "plasma frequency and Fermi velocity", "method": {"name": "r²SCAN", "program": "The DFT code and BoltzTraP2 26.3.1", "known_error": "In our tests on 28 metals, its plasma frequencies missed the measured ones by 13% in the median and were mostly too high, most of all in the magnets Fe and FeSn, at 1.7 and 2.6 times the measured."}, "notes": ["BoltzTraP2 interpolated the bands from 5577 irreducible k-points. The sums over the Fermi surface are at 300 K, without spin–orbit coupling. The plasma frequency is Drude's, unscreened. All electrons are taken to have one mean free path λ, which isn't calculated. Correlations that make electrons heavier are left out.", "These are the figures of the magnetic order that is given, and can change much with that order.", "The remaining notes are on the crystal's structure and ground state.", "r²SCAN puts the magnetic metals Cr, Fe and Co too low in energy beside many of their compounds, so one that has been made can seem unstable, most of all where that element is among its competing phases.", "r²SCAN can give a metal moments that are too large, or that the real one lacks, and can choose the wrong order."], "values": {"plasma_frequency_eV": 1.82, "rms_fermi_velocity_1e5_m_per_s": 2.36, "resistivity_times_mean_free_path_1e-16_ohm_m2": 39.1, "lowest_plasma_frequency_eV": 1.45, "highest_plasma_frequency_eV": 2.06, "resistivity_times_mean_free_path_along_best_axis_1e-16_ohm_m2": 34.9, "resistivity_times_mean_free_path_along_worst_axis_1e-16_ohm_m2": 49.2}, "structure": {"cell": {"a": 5.403, "b": 4.128, "c": 5.1}, "sites": [["Ta", "4c", 0.1627, 0.25, 0.1316], ["Co", "4c", 0.06, 0.25, 0.6478]], "relaxed_in": "r²SCAN", "starting_structure": "a calculated one from the Alexandria database"}, "ground_state": {"method": "r²SCAN", "program": "dft", "energy_above_hull_meV_per_atom": 69, "magnetic_order": "antiferromagnetic"}, "notes_on_the_results": {"notes": ["The plasma frequency is 2.06 eV along a, 1.89 along c and 1.45 along b, with a root mean square of 1.82. On their own k-mesh, these sums have 0.32 states per eV and atom at the Fermi level.", "The resistivity times λ is 34.9 × 10⁻¹⁶ Ω m² along a, 36.1 along c and 49.2 along b, with a harmonic mean of 39.1.", "The remaining notes are on the crystal's structure and ground state.", "The crystal lies 69 meV per atom above another structure of this formula, one built by analogy with a form of TaIr, in space group Pm-3m."]}, "run_times": {"this_property": ["r²SCAN single point with band energies, 19 runs (8 atoms, 756 k-points, spin-polarised): from 23 s (bands at 120 k-points) to 48 s (bands at 320 k-points) on 16 vCPUs, summing to 11 min.", "BoltzTraP2, band interpolation and Boltzmann transport, 4 runs (8 atoms): from 4 s (8 bands, 120 irreducible k-points) to 28 s (12 bands, 1,971 irreducible k-points) on 4 vCPUs (AMD EPYC), summing to 43 s.", "BoltzTraP2, band interpolation and Boltzmann transport (8 atoms, 12 bands, 5,577 irreducible k-points): 1.7 min on 32 vCPUs (Intel Xeon).", "Together these used 4.0 vCPU-hours."]}}